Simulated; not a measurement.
{"material": "amorphous SiO₂/largely crystalline HfO₂ with an oxide layer of 50% Ba and 50% Dy", "family": "dipole layers between amorphous silica and largely crystalline hafnia", "design": {"dopant": "Dy", "codopant": "Ba", "share": 50}, "added_cations_1e14_per_cm2": {"Ba": 3.63, "Dy": 3.63}, "method": "Learned potentials made this structure. NEP89 quenched the two films, and PET-MAD relaxed them, and then, with every mass set to 25 u, melted the middle of the stack at 5000 K, held it at 3200 K for 4.5 ps, cooled it to 1400 K in 9 ps and then to 100 K, and relaxed it. r²SCAN in our DFT code at 500 eV (PAW, Γ point, dipole correction) then relaxed it for up to 12 steps, towards 0.12 eV/Å. Atoms tagged 0 stayed where the potentials put them, and those tagged 2 moved as one body. The undoped stacks' and crystalline oxides' values were calculated beforehand in our DFT code, with the same PAW files. A threshold shift is the vacuum step of a blank, which is the same stack with a layer of HfO₂, less this stack's. The learned potential is poor for open 4f shells, so it melted Y in place of Dy, and only the DFT relaxation tells the two apart. There Dy is trivalent, with its 4f electrons held in the core, so their levels are left out of the gap.", "check_against_measurements": "This method missed its check: for six elements, differences between mean shifts were 0.32 V off, where 0.25 was allowed and predicting no change gives 0.44. That supports a large change's direction, and not its size. The other quantities are unchecked. No measured shift was compared for Ba. Measured with Dy alone, in other stacks: about −0.25 V from a 1 nm cap, of which an unknown share reached the interface (Van Elshocht et al., Journal of Vacuum Science and Technology B 27, 209, 2009).", "limits": "There is no silicon channel, gate metal or fixed charge, and the layer was put at the interface by hand. The potentials have no explicit long-range electrostatics. PET-MAD's energies favour large dipoles more than r²SCAN's do, so it probably exaggerates differences between layers. The slab's free faces can set its gap. The melt's height is fixed by an assumed volume for each oxide, which the added thickness mostly repeats.", "note": "This is one small glass. Its step scatters from glass to glass by 0.6 to 1.2 V, depending on the layer, so only the mean of many is a prediction. A state's shares are as our DFT code divides it among the atoms, and another division would give other shares.", "caution": "Some of these results are doubtful; see the notes after them.", "zero_of_the_shifts": "The blank only adds HfO₂ to HfO₂, which should shift nothing, yet its vacuum step lies 0.26 ± 0.05 V from that of the stack with no layer, for an unknown cause. So the zero of these shifts is unsure by about that much, and those from the blank were mostly more negative than the measured ones.", "threshold_shift_of_all_cells_V": {"mean": -0.98, "standard_error": 0.08, "cells": 128, "mean_from_the_stack_with_no_layer": -0.715}, "r2SCAN": {"vacuum_step_hafnia_less_silica_eV": -0.258, "slab_gap_eV": 4.418, "highest_filled_state_shares": {"Si": 0.0, "O": 0.95, "Hf": 0.04, "Ba": 0.0, "Dy": 0.0}, "lowest_empty_state_shares": {"Si": 0.12, "O": 0.67, "Hf": 0.01, "Ba": 0.19, "Dy": 0.01}, "threshold_shift_V": -2.046, "largest_force_left_eV_per_angstrom": 0.105, "dopants": {"Ba": {"effective_coordination_number": 4.91, "oxygen_bond_angstrom": 2.7, "share_of_its_oxygens_on_Si": 1.0, "share_of_its_oxygens_on_Hf": 0.21}, "Dy": {"effective_coordination_number": 5.73, "oxygen_bond_angstrom": 2.277, "share_of_its_oxygens_on_Si": 0.48, "share_of_its_oxygens_on_Hf": 0.71}}, "Si_O_Si_bridges": 38, "oxygens_on_one_Si": 21, "O_O_bonds": 0}, "structure_from_the_learned_potentials": {"cell_angstrom": [10.5, 10.5, 30.0], "elements": "Si O Si Si Si O O Si O O Si O O O O O Si O Si O O O O Si O Si Si O O O O Si O O O Si Si Si O O O Si Si Si Si O Si O O O O O O Si O O Si O O O O O O O O O Si O O Si O O Hf Hf O O O O Hf O Hf O O O O O O O Hf O O O O Hf Hf O O O Hf Hf O O Hf Hf O O O Hf O O O O O O O Hf Hf O Hf O O O O O O O O Hf O Hf O Hf Hf O O Hf O Hf O Hf O Hf Hf O Ba Dy Dy O Dy O O O O O Ba O Ba Dy O O Ba O", "tags": "000101000001100001110101011000110100001110110110101011000011010011101011212221211122111211212222122122212211221122212211112211121211211221221111111111111111111111", "positions_angstrom": [[4.517, 4.554, 6.451], [3.075, 4.313, 7.145], [4.161, 9.939, 6.468], [5.649, 7.674, 11.046], [8.043, 7.101, 6.534], [4.045, 0.696, 10.576], [4.951, 3.144, 5.795], [3.866, 0.668, 8.949], [1.1, 3.578, 8.811], [8.564, 9.489, 8.9], [5.426, 1.963, 6.812], [6.688, 0.805, 9.587], [0.119, 1.872, 11.137], [9.339, 2.092, 8.54], [1.422, 2.11, 6.704], [8.844, 5.83, 5.938], [1.598, 0.598, 7.285], [7.152, 9.038, 14.686], [4.166, 2.107, 11.443], [6.229, 7.466, 12.585], [9.036, 8.365, 6.596], [3.79, 4.383, 13.002], [6.899, 2.22, 7.377], [5.888, 8.121, 14.085], [2.257, 0.732, 8.763], [8.234, 1.986, 17.148], [7.563, 10.095, 10.067], [7.51, 6.721, 8.032], [4.508, 1.939, 8.166], [8.569, 0.456, 6.643], [10.374, 4.99, 16.929], [9.719, 6.459, 17.004], [5.689, 4.797, 7.558], [4.056, 3.321, 10.424], [2.621, 10.382, 6.249], [6.006, 6.187, 8.33], [9.541, 4.578, 6.653], [8.461, 1.982, 7.158], [6.651, 8.772, 10.43], [5.804, 6.241, 9.964], [8.482, 0.071, 11.354], [9.264, 9.726, 7.432], [2.478, 3.454, 13.199], [2.876, 4.542, 15.859], [1.624, 3.633, 7.258], [9.266, 7.152, 18.46], [9.751, 0.845, 12.082], [5.227, 0.574, 5.997], [3.033, 1.964, 12.682], [0.638, 4.596, 6.394], [9.709, 4.642, 13.103], [5.017, 7.252, 7.61], [5.583, 2.274, 12.236], [1.805, 7.575, 15.673], [9.304, 4.631, 8.287], [4.519, 5.859, 5.46], [5.155, 7.275, 5.983], [0.322, 10.137, 7.477], [9.274, 2.203, 13.007], [7.478, 0.622, 16.727], [6.736, 7.377, 5.599], [1.946, 2.11, 18.853], [4.384, 8.617, 5.562], [4.37, 9.854, 8.108], [5.561, 6.974, 15.122], [9.513, 3.955, 10.63], [10.161, 3.396, 12.104], [8.979, 3.137, 6.136], [9.624, 2.33, 16.412], [10.008, 3.449, 9.172], [1.477, 7.995, 14.168], [2.78, 8.561, 16.493], [3.641, 2.654, 23.019], [3.482, 9.007, 18.318], [8.884, 1.243, 22.534], [3.643, 1.282, 24.494], [1.894, 3.772, 22.717], [3.844, 10.46, 19.922], [0.142, 2.657, 23.015], [0.278, 7.589, 16.431], [3.32, 3.564, 19.184], [5.261, 2.714, 19.051], [5.39, 1.243, 22.533], [3.639, 6.541, 24.465], [3.902, 5.202, 20.224], [0.112, 7.341, 20.791], [6.895, 0.029, 20.14], [1.896, 9.028, 22.705], [5.454, 6.517, 20.272], [7.173, 2.424, 20.921], [7.142, 4.102, 24.538], [1.505, 4.615, 19.742], [3.638, 4.099, 24.54], [0.145, 7.912, 22.986], [5.39, 5.25, 24.103], [8.89, 3.769, 22.723], [0.18, 10.108, 20.787], [3.648, 9.338, 24.524], [8.895, 10.487, 24.111], [0.222, 8.774, 19.222], [5.39, 3.77, 22.728], [0.144, 4.102, 24.532], [7.144, 7.908, 22.99], [5.861, 10.469, 15.578], [0.141, 6.542, 24.458], [5.387, 6.497, 22.511], [3.505, 2.355, 20.938], [8.729, 6.288, 20.413], [5.399, 9.026, 22.708], [1.894, 6.501, 22.507], [5.244, 1.696, 15.013], [8.453, 6.275, 15.983], [7.139, 1.284, 24.495], [0.146, 9.339, 24.524], [0.144, 1.283, 24.485], [8.946, 0.824, 20.417], [3.646, 7.909, 22.987], [7.139, 6.542, 24.466], [7.143, 3.777, 19.317], [7.033, 5.186, 20.837], [7.269, 7.728, 20.591], [2.049, 3.562, 14.767], [8.886, 6.498, 22.508], [7.148, 9.339, 24.529], [5.146, 7.884, 18.799], [6.124, 5.413, 18.539], [1.67, 10.039, 18.725], [1.893, 5.25, 24.096], [1.973, 7.539, 18.87], [7.139, 2.656, 23.021], [0.054, 2.162, 20.74], [5.317, 1.238, 20.443], [8.891, 5.25, 24.098], [2.658, 4.051, 17.355], [9.032, 4.607, 19.402], [5.397, 10.488, 24.112], [1.898, 1.245, 22.532], [2.142, 6.349, 20.433], [8.894, 9.027, 22.706], [1.897, 10.488, 24.11], [4.072, 7.842, 11.099], [1.865, 0.865, 20.364], [5.377, 3.342, 14.01], [3.704, 7.63, 20.953], [6.822, 3.145, 10.148], [0.168, 3.396, 18.467], [6.317, 5.437, 16.343], [1.321, 3.863, 12.158], [9.162, 4.058, 15.054], [4.792, 9.345, 14.118], [9.07, 9.86, 18.879], [7.368, 3.402, 17.143], [8.627, 2.034, 18.768], [5.11, 9.946, 17.314], [9.419, 8.075, 13.744], [2.384, 6.053, 15.677], [2.967, 5.491, 10.657], [6.992, 9.156, 18.559], [4.473, 4.358, 15.589], [0.043, 10.212, 12.859], [2.635, 9.648, 12.658], [7.02, 4.202, 14.489]]}, "structure_after_r2SCAN": {"cell_angstrom": [10.5, 10.5, 30.0], "elements": "Si O Si Si Si O O Si O O Si O O O O O Si O Si O O O O Si O Si Si O O O O Si O O O Si Si Si O O O Si Si Si Si O Si O O O O O O Si O O Si O O O O O O O O O Si O O Si O O Hf Hf O O O O Hf O Hf O O O O O O O Hf O O O O Hf Hf O O O Hf Hf O O Hf Hf O O O Hf O O O O O O O Hf Hf O Hf O O O O O O O O Hf O Hf O Hf Hf O O Hf O Hf O Hf O Hf Hf O Ba Dy Dy O Dy O O O O O Ba O Ba Dy O O Ba O", "tags": "000101000001100001110101011000110100001110110110101011000011010011101011212221211122111211212222122122212211221122212211112211121211211221221111111111111111111111", "positions_angstrom": [[4.517, 4.554, 6.451], [3.075, 4.313, 7.145], [4.161, 9.939, 6.468], [5.692, 7.472, 11.049], [8.043, 7.101, 6.534], [4.067, 0.449, 10.532], [4.951, 3.144, 5.795], [3.866, 0.668, 8.949], [1.1, 3.578, 8.811], [8.564, 9.489, 8.9], [5.426, 1.963, 6.812], [6.715, 0.732, 9.642], [0.04, 1.542, 11.188], [9.339, 2.092, 8.54], [1.422, 2.11, 6.704], [8.844, 5.83, 5.938], [1.598, 0.598, 7.285], [7.168, 8.15, 14.786], [4.158, 1.791, 11.458], [6.373, 6.982, 12.47], [9.036, 8.365, 6.596], [3.761, 3.817, 13.2], [6.899, 2.22, 7.377], [5.933, 7.32, 14.051], [2.257, 0.732, 8.763], [8.34, 1.053, 17.001], [7.536, 9.974, 10.104], [7.51, 6.721, 8.032], [4.508, 1.939, 8.166], [8.569, 0.456, 6.643], [10.368, 4.098, 16.809], [9.721, 5.561, 16.887], [5.689, 4.797, 7.558], [4.026, 3.084, 10.537], [2.621, 10.382, 6.249], [6.006, 6.187, 8.33], [9.541, 4.578, 6.653], [8.461, 1.982, 7.158], [6.614, 8.643, 10.436], [5.815, 6.123, 9.942], [8.437, -0.2, 11.436], [9.264, 9.726, 7.432], [2.434, 2.902, 13.262], [2.808, 3.705, 15.934], [1.624, 3.633, 7.258], [9.233, 6.149, 18.362], [9.773, 0.442, 12.145], [5.227, 0.574, 5.997], [3.011, 1.479, 12.643], [0.638, 4.596, 6.394], [9.631, 4.212, 13.161], [5.017, 7.252, 7.61], [5.581, 1.87, 12.232], [1.814, 6.742, 15.607], [9.304, 4.631, 8.287], [4.519, 5.859, 5.46], [5.155, 7.275, 5.983], [0.322, 10.137, 7.477], [9.38, 1.764, 13.154], [7.548, -0.251, 16.524], [6.736, 7.377, 5.599], [1.981, 1.014, 18.703], [4.384, 8.617, 5.562], [4.37, 9.854, 8.108], [5.554, 6.025, 14.863], [9.579, 3.749, 10.684], [10.157, 3.011, 12.14], [8.979, 3.137, 6.136], [9.727, 1.416, 16.277], [10.008, 3.449, 9.172], [1.518, 7.184, 14.089], [2.81, 7.718, 16.405], [3.66, 1.475, 22.873], [3.534, 7.906, 18.285], [8.903, 0.064, 22.388], [3.662, 0.103, 24.348], [1.912, 2.593, 22.571], [3.87, 9.324, 19.84], [0.161, 1.478, 22.868], [0.27, 6.736, 16.355], [3.367, 2.44, 19.081], [5.295, 1.589, 18.902], [5.408, 0.064, 22.387], [3.658, 5.362, 24.318], [3.916, 4.085, 20.092], [0.137, 6.219, 20.651], [6.934, -1.11, 20.015], [1.915, 7.85, 22.559], [5.472, 5.38, 20.129], [7.203, 1.281, 20.763], [7.16, 2.923, 24.392], [1.523, 3.471, 19.734], [3.657, 2.92, 24.393], [0.163, 6.733, 22.839], [5.408, 4.071, 23.957], [8.909, 2.59, 22.576], [0.178, 8.994, 20.669], [3.666, 8.159, 24.377], [8.913, 9.308, 23.965], [0.24, 7.701, 19.108], [5.408, 2.591, 22.581], [0.162, 2.923, 24.386], [7.163, 6.729, 22.844], [5.857, 9.608, 15.627], [0.159, 5.363, 24.311], [5.406, 5.318, 22.365], [3.535, 1.222, 20.789], [8.755, 5.175, 20.288], [5.417, 7.847, 22.562], [1.912, 5.322, 22.361], [5.128, 0.787, 14.965], [8.428, 5.445, 15.906], [7.157, 0.105, 24.349], [0.164, 8.16, 24.377], [0.162, 0.104, 24.338], [8.97, -0.261, 20.259], [3.664, 6.73, 22.841], [7.157, 5.363, 24.32], [7.185, 2.676, 19.185], [7.063, 4.058, 20.708], [7.27, 6.605, 20.438], [1.997, 2.762, 14.812], [8.904, 5.319, 22.362], [7.167, 8.16, 24.383], [5.192, 6.693, 18.565], [6.121, 4.285, 18.446], [1.707, 8.938, 18.639], [1.912, 4.071, 23.95], [1.984, 6.427, 18.709], [7.158, 1.477, 22.874], [0.084, 1.044, 20.598], [5.359, 0.1, 20.291], [8.91, 4.071, 23.952], [2.483, 3.113, 17.368], [9.082, 3.531, 19.273], [5.415, 9.309, 23.966], [1.916, 0.066, 22.386], [2.149, 5.234, 20.287], [8.912, 7.848, 22.56], [1.916, 9.309, 23.963], [4.122, 7.635, 11.227], [1.864, -0.226, 20.227], [5.283, 2.535, 14.141], [3.734, 6.523, 20.767], [6.777, 3.066, 10.244], [0.253, 2.402, 18.298], [6.32, 4.646, 16.299], [1.304, 3.452, 12.267], [9.116, 3.214, 15.021], [4.83, 8.52, 14.144], [9.115, 8.816, 18.706], [7.479, 2.468, 17.014], [8.68, 0.994, 18.62], [5.208, 8.948, 17.357], [9.447, 7.348, 13.708], [2.369, 5.219, 15.689], [2.997, 5.286, 11.12], [7.064, 7.986, 18.478], [4.422, 3.512, 15.763], [0.068, 9.735, 12.808], [2.674, 9.232, 12.914], [6.952, 3.347, 14.542]]}, "notes_on_the_results": {"known_limit": "Where our DFT code holds a lanthanide's 4f shell in the core, it uses pslibrary's PAW files with an added f projector. That projector was set by agreement with VASP, so a repeat in VASP isn't wholly independent. "}, "run_times": ["melt and quench of 2 cells with the learned potential PET-MAD, 64 runs (162 atoms): 2,044 to 5,319 s each on 4 vCPUs (AMD EPYC, Intel Xeon).", "r²SCAN relaxation in our DFT code, 128 runs (162 atoms): 120 to 1,355 s each on 16 vCPUs (AMD EPYC, Intel Xeon).", "HSE06 single point in our DFT code, 4 runs (162 atoms): 487 to 841 s each on 16 vCPUs (AMD EPYC)."]}